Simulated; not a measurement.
{"formula": "PbI2", "space_group": "R-3m", "property": "electronic permittivity and Born charges", "method": {"name": "HSE06 perturbation theory, with the ions held, on the structure from r²SCAN+rVV10", "program": "dft", "known_error": "In our tests of HSE06 on 19 crystals without moments, the electronic permittivity was typically 2% from the measured one, and at worst 35% too low."}, "notes": ["The indices and the reflectance, at normal incidence, hold well below the gap and above the vibrations, and the polarisability is by Clausius and Mossotti's relation. A single permittivity is a mean over directions, and the single index and the reflectance follow from the mean electronic permittivity. The principal indices are listed lowest first, and the birefringence is their spread.", "Tensors have x along a and y in the plane of a and b, and a Born tensor is that of the atom at its site's listed position, with a row for each direction of the field.", "The structure's stability wasn't tested in HSE06.", "The values leave out spin–orbit coupling.", "The remaining notes are on the crystal's structure and ground state.", "Without spin–orbit coupling, the gap in r²SCAN+rVV10 of a halide of Tl or Pb is typically about 10% too narrow.", "With spin–orbit coupling a gap in r²SCAN+rVV10 is usually too narrow, so it needn't be nearer the real one than the gap without."], "values": {"electronic_permittivity": 5.39, "refractive_index": 2.32, "principal_refractive_indices": [2.113, 2.419, 2.419], "birefringence": 0.306, "reflectance_below_the_gap": 0.158, "electronic_polarisability_Å3_per_formula_unit": 18.1, "electronic_permittivity_tensor": [[5.85, 0, 0], [0, 5.85, 0], [0, 0, 4.47]], "born_charges_e": [{"site": "Pb", "mean": 3.31, "tensor": [[4.0, 0, 0], [0, 4.0, 0], [0, 0, 1.93]]}, {"site": "I", "mean": -1.66, "tensor": [[-2.0, 0, 0], [0, -2.0, 0], [0, 0, -0.97]]}]}, "measured": ["Measured on PbI2 (P-3m1): electronic permittivity 6.1 (in the basal plane, infrared reflectivity).", "Measured on PbI2 (P-3m1): electronic permittivity 7.2 (single crystal, in the basal plane, 300 K, spectroscopic ellipsometry).", "Measured on PbI2 (P-3m1): refractive index 2.7."], "structure": {"cell": {"a": 4.561, "c": 21.282}, "sites": [["Pb", "3a", 0, 0, 0], ["I", "6c", 0, 0, 0.245]], "relaxed_in": "r²SCAN+rVV10", "starting_structure": "a measured one from the Crystallography Open Database"}, "ground_state": {"method": "r²SCAN+rVV10", "program": "dft", "energy_above_hull_meV_per_atom": 0, "magnetic_order": "none"}, "run_times": {"this_property": ["HSE06 single point (3 atoms, 32 k-points): 7 s on 16 vCPUs (Intel Xeon).", "HSE06 DFPT permittivity and Born charges with their ground state (3 atoms, 32 k-points, further k-points of its own for the field's response): 23 s on 16 vCPUs (AMD EPYC).", "Together these used 8.0 vCPU-minutes."]}}